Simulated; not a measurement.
{"fragment": "C2H4", "formula": "C2H4", "face": "NiAl(110)", "about": "Part of a network of reactions for the thermal atomic layer deposition of NiAl on itself. The slab was cut from the crystal at rev-vdW-DF2's lattice (a = 2.881 Å), and is 6.2 Å thick, with its lowest 50% of atoms held and Al and Ni outermost. In rev-vdW-DF2 it had the lowest surface energy of 8 endings of 5 low-index faces that aren't polar, each in its smallest cell, at chemical potentials midway between those of the film's equilibria with its two neighbouring solids. In rev-vdW-DF2's tests of this slab with Cl, CO and an adatom, a finer k-mesh than the energies' moved an energy of adsorption by up to 0.02 eV (1.2%), a wider cell (where the site was the same) by 0.01 eV (1.1%), and more held layers by 0.04 eV (2.9%), where the percentages are of those energies' mean size.", "method": "Plane-wave PAW DFT. rev-vdW-DF2 made the structures and vibrations, from starts that learned potentials proposed, and r²SCAN+rVV10, optB88-vdW and RPBE are single points on those structures. optB88-vdW is close kin to rev-vdW-DF2, so their agreement shows little, and RPBE has no dispersion, so it binds large fragments too weakly. A star marks what is adsorbed. Each fragment is alone in its cell on a clean face, where a film that grows is crowded and rough. Energies are electronic, with no zero-point energy unless they say so. The slab is Al32Ni32, with its lowest 32 atoms held, in a cell of 0.94 nm² by 22.5 Å, with a dipole correction. Its k-mesh is 2×2 shifted for structures and 3×3 for energies, which are extrapolated from a Gaussian smearing of 0.2 eV. Each energy had a search for lower electronic states. rev-vdW-DF2's also tested for a magnet, and the other methods have spin only where it found one. Free molecules and solids were relaxed in rev-vdW-DF2 too, in cells and meshes of their own, and each method has one cutoff for them and the slab. Atoms count as bonded within 1.22 times the sum of their covalent radii plus 0.1 Å, and hollows of different stacking aren't told apart. Wavenumbers are with the slab held still, so by the reduced mass the stretch of a bond to one of its atoms is too low, by up to about half where that atom is much the lighter.", "search": "The learned potential PET-MAD relaxed 40 starts, which were made by docking it at random sites. It then tried 16 changes to the lowest. Another learned potential relaxed 96 more starts. DFT relaxed 5 of the proposed structures.", "known_errors": ["Against 9 binding energies of H, O and small molecules on Ru, Rh and Ir, derived from measurements, the mean absolute error was 0.33 eV (29% of the mean size) in rev-vdW-DF2, 0.49 (43%) in r²SCAN+rVV10, 0.33 (29%) in optB88-vdW and 0.29 (25%) in RPBE. In rev-vdW-DF2, all of them were too strong. RPBE's error is mostly that of NH₃ and two alkanes, which it binds too weakly or not at all. In rev-vdW-DF2, 7 differences between them of over 0.2 eV (0.61 on average) were 25% off, and 100% had the right sign. So rev-vdW-DF2 missed our pass mark (0.2 eV and 25%, with differences under 50% off and 85% right in sign). Trends between faces are barely tested. No measured case had a halogen, a precursor or a large ligand, or was on Mo or a compound.", "A random 75 early fragments were searched again, about three times as hard and from another seed. In rev-vdW-DF2 that found a state over 0.1 eV lower (3% of a mean formation energy) in 6 of them, by at most 0.8 eV. The larger ones among them had had about 50 to 65 starts on PET-MAD, where later ones have 112."], "adsorption_energy_eV": {"reaction": "C2H4(g) → C2H4*", "rev-vdW-DF2": -0.49, "r²SCAN+rVV10": -0.65, "optB88-vdW": -0.44, "RPBE": 0.11, "range": "0.76 eV, 180% of their mean size (0.21 eV without RPBE)", "signs": "differ, but only by RPBE's"}, "formation_energy_eV": {"reaction": "2 CH4(g) → C2H4* + 2 H2(g)", "rev-vdW-DF2": 1.86, "r²SCAN+rVV10": 1.96, "optB88-vdW": 1.88, "RPBE": 2.53, "range": "0.67 eV, 33% of their mean size (0.10 eV without RPBE)", "signs": "agree"}, "desorption": {"about": "Whole, by detailed balance with an ideal gas, assuming that every collision sticks with no barrier, on 15 sites a nm². It may react sooner. The adsorbate's atoms vibrate harmonically on a rigid slab, with imaginary modes and those under 50 cm⁻¹ raised to that, which understates the entropy of what is loosely bound.", "°C": [200, 300, 400], "rev-vdW-DF2_zero_point_change_on_adsorbing_eV": 0.05, "free_energy_of_adsorption_at_10_Pa_eV": {"rev-vdW-DF2": [0.68, 0.91, 1.14], "r²SCAN+rVV10": [0.52, 0.75, 0.98], "optB88-vdW": [0.73, 0.96, 1.19]}, "log10_rate_constant_per_s": {"rev-vdW-DF2": [11.4, 12.1, 12.6], "r²SCAN+rVV10": [9.7, 10.7, 11.4], "optB88-vdW": [12.0, 12.6, 13.0], "range": [2.3, 1.9, 1.6]}, "unbound_at_this_structure_or_too_weakly_bound_for_a_rate_in": ["RPBE"]}, "in_rev-vdW-DF2": {"bonded": "C to 1 Ni (×2)", "bonds_to_the_slab_Å": {"C1–Ni(s)": [2.1], "C4–Ni(s)": [2.1]}, "own_bonds_Å": {"C1–H2": 1.09, "C1–H3": 1.09, "C1–C4": 1.41, "C4–H5": 1.09, "C4–H6": 1.09}, "bader_charge_e": -0.22, "bader_charges_e": {"C1": -0.18, "H2": 0.04, "H3": 0.03, "C4": -0.18, "H5": 0.04, "H6": 0.03}, "work_function_eV": {"clean": 4.89, "with_it": 4.42}, "d_band_centre_of_the_bonded_atoms_when_clean_eV": -1.53, "largest_move_of_a_slab_atom_Å": 0.33, "wavenumbers_cm-1": "63 83 107 260 408 657 829 846 877 926 1168 1193 1411 1466 3007 3008 3081 3101", "structure_Å": "C1 0.00 0.00 2.13; H2 0.43 0.97 2.37; H3 0.62 -0.86 2.41; C4 -1.41 -0.15 2.13; H5 -1.84 -1.12 2.37; H6 -2.03 0.71 2.41; Ni(s) -0.70 -0.07 0.15"}, "run_times": ["a search for a fragment's poses with the learned potential PET-MAD (70 atoms): 107 s on 16 vCPUs (AMD EPYC).", "relaxations with a learned potential, and not DFT (70 atoms): 14 s on one shared H100.", "rev-vdW-DF2 relaxation of a slab, 6 runs (64 to 70 atoms): 23 to 118 s each on 16 vCPUs (AMD EPYC).", "rev-vdW-DF2 single point on a slab, with a search for lower electronic states, 3 runs (64 to 70 atoms): 11 to 216 s each on 16 vCPUs (AMD EPYC).", "r²SCAN+rVV10 single point on a slab, with a search for lower electronic states, 2 runs (64 to 70 atoms): 71 to 73 s each on 16 vCPUs (AMD EPYC).", "optB88-vdW single point on a slab, with a search for lower electronic states, 2 runs (64 to 70 atoms): 18 to 26 s each on 16 vCPUs (AMD EPYC).", "RPBE single point on a slab, with a search for lower electronic states, 2 runs (64 to 70 atoms): 17 to 22 s each on 16 vCPUs (AMD EPYC).", "rev-vdW-DF2 force constants of an adsorbate by finite differences in the DFT code (70 atoms): 287 s on 16 vCPUs (AMD EPYC)."]}